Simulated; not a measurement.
{"formula": "NpO2Br", "space_group": "P2_1/m", "property": "effective masses", "method": {"name": "r²SCAN+rVV10 without spin–orbit coupling or phonons, as the bare bands' conductivity masses, averaged over each edge's carriers at 300 K", "program": "The DFT code and BoltzTraP2 26.3.1"}, "notes": ["The layers lie in the ab plane.", "A carrier's mass is the harmonic mean over directions.", "The distance to the next band is the least at one k-point, among the states within 0.1 eV of the edge.", "The masses are averaged over magnetic domains.", "The moments are held in their order, which a real crystal may have lost at 300 K. Another order, even of nearly the same energy, can halve or double a heavy mass.", "Values are capped at 50 mₑ. A heavier mass is only rough, and the interpolation's noise can make it far too light.", "In reality an actinide's 5f bands are much changed by spin–orbit coupling and by correlation, which are left out, so the figures for any edge that is made of them are only a rough guide.", "The remaining notes are on the crystal's structure and ground state.", "A partly filled 5f shell has several states in r²SCAN, and a calculation can end in one that is up to 0.1 eV per atom above the lowest, with another gap and another ranking of the magnetic orders. An order of the 5f electrons can distort a crystal far more here than it really does: in our tests it strained a cubic one by 3.5%.", "The ground state's moments on neptunium are the spins alone, without the orbital moments that spin–orbit coupling brings. The real moments on neptunium, and their order, may be quite different, or they may vanish.", "r²SCAN puts the filled 5f levels of neptunium too high and the empty ones too low, so the real gap may be much wider than r²SCAN's, as it was by 1.5 to 2 eV in our tests of three dioxides.", "With spin–orbit coupling a gap in r²SCAN+rVV10 is usually too narrow, so it needn't be nearer the real one than the gap without.", "r²SCAN+rVV10 can choose the wrong magnetic order, or give one to a crystal that really has none."], "caution": "Some of these results are doubtful; see the notes after them.", "values": {"electron_mass_mₑ": 4.1, "electron_masses_by_direction_mₑ": {"along b": 2.7, "along a": 2.8, "normal to the ab plane": "over 50"}, "electron_mass_within_layers_mₑ": 2.7, "electron_density_of_states_mass_mₑ": 5.1, "effective_density_of_conduction_states_at_300_K_per_cm3": 2.9e+20, "distance_to_the_next_conduction_band_of_its_spin_eV": 0.03, "hole_mass_mₑ": 12, "hole_masses_by_direction_mₑ": {"at 13° from [101]": 8.5, "along b": 13, "at 25° from a": 17}, "hole_mass_within_layers_mₑ": 14, "hole_density_of_states_mass_mₑ": 12, "effective_density_of_valence_states_at_300_K_per_cm3": 1e+21, "distance_to_the_next_valence_band_of_its_spin_eV": 0.0}, "structure": {"cell": {"a": 4.085, "b": 3.947, "c": 10.267, "beta": 101.03}, "sites": [["Np", "2e", 0.0485, 0.25, 0.1566], ["O", "2e", 0.0005, 0.25, 0.9271], ["O", "2e", 0.5545, 0.25, 0.1582], ["Br", "2e", 0.81, 0.25, 0.629]], "relaxed_in": "r²SCAN+rVV10", "starting_structure": "a guess, made by putting other elements into another crystal's structure, and relaxing or resizing it with learned potentials"}, "ground_state": {"method": "r²SCAN+rVV10", "program": "dft", "energy_above_hull_meV_per_atom": 60, "magnetic_order": "antiferromagnetic"}, "notes_on_the_results": {"notes": ["Electrons: 2.71 mₑ along b, 2.78 along a and 1000 normal to the ab plane, with a harmonic mean of 4.11. Within the layers the mass runs from 2.71 mₑ along b to 2.78 along a, with a harmonic mean of 2.74. Their density-of-states mass, with all bands and valleys, is 5.15 mₑ. At the edge's own wavevector, the next band of its spin lies 0.13 eV higher. Among the states within 0.1 eV of the edge, that vertical distance falls to about 0.03 eV.", "The gap of these bands, 1.03 eV, is well under HSE06's, 2.37, so their edges may be other states than the real ones, or have other shapes.", "The magnetic cell is twice as large as the crystal's primitive cell. That folds the bands, so the next band can be the same one, brought from another wavevector.", "A check of the slopes at some points suggests that the interpolation makes the holes about 10% too heavy.", "The remaining notes are on the crystal's structure and ground state.", "The crystal's relaxation began in space group Cmcm with 8 atoms in the primitive cell, and didn't keep that symmetry."], "on_the_method": {"known_error": "We have no test on magnets or on bands as narrow as its electrons' and holes', whose masses depend strongly on the functional, and whose real carriers often hop as small polarons."}}, "run_times": {"this_property": ["r²SCAN+rVV10 single point with band energies, 5 runs (16 atoms, 147 k-points, spin-polarised): from 65 s (bands at 1 k-point) to 2.6 min (bands at 320 k-points) on 16 vCPUs, summing to 9.4 min.", "BoltzTraP2, band interpolation and Boltzmann transport (16 atoms, 24 bands, 349 irreducible k-points): 6 s on 4 vCPUs (Intel Xeon).", "Together these used 2.5 vCPU-hours."]}}